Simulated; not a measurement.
{"formula": "CaNi2O4", "space_group": "Cmcm", "property": "plasma frequency and Fermi velocity", "method": {"name": "r²SCAN+U (U = 2.4 eV on Ni)", "program": "The DFT code and BoltzTraP2 26.3.1", "known_error": "In our tests on 28 metals, its plasma frequencies missed the measured ones by 13% in the median and were mostly too high, most of all in the magnets Fe and FeSn, at 1.7 and 2.6 times the measured."}, "notes": ["BoltzTraP2 interpolated the bands from 648 irreducible k-points. The sums over the Fermi surface are at 300 K, without spin–orbit coupling. The plasma frequency is Drude's, unscreened. All electrons are taken to have one mean free path λ, which isn't calculated. Correlations that make electrons heavier are left out.", "These figures depend on the U, and this method can leave a real Mott insulator metallic.", "These are the figures of the magnetic order that is given, and can change much with that order.", "The remaining notes are on the crystal's structure and ground state.", "r²SCAN+U can choose the wrong magnetic order, or give one to a crystal that really has none."], "caution": "The crystal's structure or ground state is in some doubt; see the notes after the results.", "structure": {"cell": {"a": 3.029, "b": 9.644, "c": 9.538}, "sites": [["Ca", "4c", 0, 0.106, 0.25], ["Ni", "8f", 0, 0.3612, 0.0685], ["O", "4a", 0, 0, 0], ["O", "4c", 0, 0.4359, 0.25], ["O", "8f", 0, 0.2692, 0.6056]], "relaxed_in": "r²SCAN+U (U = 2.4 eV on Ni)", "starting_structure": "a calculated one from the Materials Project"}, "values": {"plasma_frequency_eV": 1.7, "rms_fermi_velocity_1e5_m_per_s": 2.66, "resistivity_times_mean_free_path_1e-16_ohm_m2": 48.8, "lowest_plasma_frequency_eV": 1.05, "highest_plasma_frequency_eV": 2.32, "resistivity_times_mean_free_path_along_best_axis_1e-16_ohm_m2": 27.3, "resistivity_times_mean_free_path_along_worst_axis_1e-16_ohm_m2": 114, "spin_polarisation_of_current_percent": 100}, "ground_state": {"method": "r²SCAN+U", "program": "dft", "energy_above_hull_meV_per_atom": 51, "magnetic_order": "ferromagnetic"}, "notes_on_the_results": {"notes": ["The plasma frequency is 2.32 eV along a, 1.48 along c and 1.05 along b, with a root mean square of 1.70.", "The resistivity times λ is 27.3 × 10⁻¹⁶ Ω m² along a, 62.3 along c and 114 along b, with a harmonic mean of 48.8.", "The mean plasma frequency is 1.70 eV for the majority spin and 0.00 eV for the minority spin, which add in squares. In these sums the two spins have 0.16 and 0.00 states per eV and atom. With one relaxation time, the current's spin polarisation is 100%, in favour of the majority spin.", "The remaining notes are on the crystal's structure and ground state.", "Another structure of this formula, one from the Materials Project in space group Pnma, lies 41 meV per atom below the crystal.", "The crystal comes out as a metal with its U, which suits insulators: a U favours moments, and an order of charges or orbitals that would open a gap can be missed."]}, "run_times": {"this_property": ["r²SCAN+U single point with band energies, 6 runs (14 atoms, 640 k-points, spin-polarised): from 22 s (bands at 114 k-points) to 36 s (bands at 320 k-points) on 16 vCPUs (AMD EPYC), summing to 3.0 min.", "BoltzTraP2, band interpolation and Boltzmann transport, 3 runs (14 atoms, 8 bands): from 3 s (114 irreducible k-points) to 6 s (648 irreducible k-points) on 4 vCPUs (AMD EPYC), summing to 13 s.", "Together these used 50 vCPU-minutes."]}}